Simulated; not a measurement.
{"formula": "K3AuGe4", "space_group": "Pmmn", "property": "Seebeck coefficient against doping and temperature", "of": {"carriers": "holes"}, "method": {"name": "Boltzmann equation at a constant relaxation time, on HSE06's bands with spin–orbit coupling, as our own script fitted them to its levels and r²SCAN's", "program": "The DFT code and BoltzTraP2 26.3.1", "known_error": "In our tests on 16 doped crystals with gaps under 1 eV in r²SCAN, it missed 66 measured coefficients by 20 μV/K in the median, and nine in ten by under 70. Our checks add no k-points between the lines that a note describes, so a value can occasionally be off by several times what they show, above all where many bands cross near an edge, as in a supercell."}, "notes": ["Each mass is that of one parabolic band with as many holes and the same conductivity or Seebeck coefficient. Those are of the holes alone, and count the undoped crystal's own among them.", "While one sign of carrier conducts, the coefficient depends on how the relaxation time changes with energy, and not on its length. The second set of values has scattering in proportion to the density of states, which in doped crystals missed measurements by more, nearly always falling short, and sometimes had the wrong sign.", "Doping only moves the Fermi level in the static crystal's bands, which is crude at 10²¹ per cm³. Phonon drag and polarons are left out, and whether the crystal can be so doped or so heated isn't calculated.", "The remaining notes are on the crystal's structure and ground state.", "In an intermetallic compound, boride, carbide or silicide of a transition metal, the gap in r²SCAN can be too wide as well as too narrow."], "caution": "Some of these results are doubtful; see the notes after them.", "values": {"net_doping_per_cm3": [1e+18, 1e+19, 1e+20, 1e+21], "seebeck_coefficient_microvolt_per_K": {"300 K": [579, 380, 182, 54], "600 K": [649, 451, 255, 102], "900 K": [667, 505, 310, 139]}, "seebeck_coefficient_with_scattering_by_density_of_states_microvolt_per_K": {"300 K": [569, 370, 172, 6], "600 K": [619, 420, 221, 42], "900 K": [598, 455, 258, 79]}, "seebeck_coefficient_by_axis_microvolt_per_K": {"a": {"300 K": [568, 370, 173, 39], "600 K": [634, 435, 238, 70], "900 K": [547, 477, 281, 103]}, "b": {"300 K": [null, null, null, null], "600 K": [null, null, null, null], "900 K": [null, null, null, null]}, "c": {"300 K": [580, 381, 182, 55], "600 K": [651, 452, 256, 104], "900 K": [683, 507, 312, 141]}}, "conductivity_over_relaxation_time_1e18_per_ohm_m_s": {"300 K": [0.051, 0.52, 5.3, 50], "600 K": [0.052, 0.52, 5.2, 49], "900 K": [0.053, 0.5, 5.0, 48]}, "conductivity_over_relaxation_time_by_axis_1e18_per_ohm_m_s": {"a": {"300 K": [0.015, 0.15, 1.4, 11], "600 K": [0.013, 0.13, 1.3, 10], "900 K": [0.013, 0.12, 1.2, 9.1]}, "b": {"300 K": [null, null, null, null], "600 K": [null, null, null, null], "900 K": [null, null, null, null]}, "c": {"300 K": [0.14, 1.4, 14, 140], "600 K": [0.14, 1.4, 14, 140], "900 K": [0.14, 1.4, 14, 130]}}, "undoped_seebeck_coefficient_microvolt_per_K": {"600 K": 79, "900 K": 90}, "undoped_seebeck_coefficient_with_scattering_by_density_of_states_microvolt_per_K": {"600 K": -264, "900 K": -110}, "undoped_seebeck_coefficient_by_axis_microvolt_per_K": {"a": {"600 K": -615, "900 K": -422}, "b": {"600 K": -1064, "900 K": -751}, "c": {"600 K": 406, "900 K": 304}}, "undoped_conductivity_over_relaxation_time_1e18_per_ohm_m_s": {"600 K": 0.00022, "900 K": 0.015}, "undoped_conductivity_over_relaxation_time_by_axis_1e18_per_ohm_m_s": {"a": {"600 K": 0.00014, "900 K": 0.0084}, "b": {"600 K": 5.2e-05, "900 K": 0.0034}, "c": {"600 K": 0.00047, "900 K": 0.034}}, "undoped_carriers_of_each_sign_per_cm3": {"600 K": 2200000000000000.0, "900 K": 1.6e+17}, "fermi_level_below_the_valence_band_top_eV": {"300 K": [-0.12, -0.06, 0.02, 0.21], "600 K": [-0.28, -0.16, -0.03, 0.19], "900 K": [-0.45, -0.28, -0.09, 0.16]}, "conductivity_mass_in_electron_masses": {"300 K": [0.55, 0.55, 0.53, 0.57], "600 K": [0.54, 0.54, 0.54, 0.57], "900 K": [0.56, 0.56, 0.56, 0.59]}, "seebeck_mass_in_electron_masses": {"300 K": [1.9, 1.9, 1.8, 1.8], "600 K": [1.7, 1.7, 1.6, 1.9], "900 K": [1.7, 1.7, 1.7, 1.8]}, "highest_power_factor_over_relaxation_time_1e10_W_per_m_K2_s": {"300 K": 18, "600 K": 52, "900 K": 92}, "doping_at_that_power_factor_per_cm3": {"300 K": 1e+20, "600 K": 1e+21, "900 K": 1e+21}, "seebeck_coefficient_at_that_power_factor_microvolt_per_K": {"300 K": 165, "600 K": 102, "900 K": 139}, "gap_of_these_bands_eV": 1.13}, "structure": {"origin_choice": 2, "cell": {"a": 6.688, "b": 11.918, "c": 6.104}, "sites": [["K", "2a", 0.25, 0.25, 0.0761], ["K", "4e", 0.25, 0.0139, 0.6678], ["Au", "2b", 0.25, 0.75, 0.812], ["Ge", "4e", 0.25, 0.6346, 0.1744], ["Ge", "4f", 0.5462, 0.25, 0.5557]], "relaxed_in": "r²SCAN", "starting_structure": "a measured one from the Crystallography Open Database"}, "ground_state": {"method": "r²SCAN", "program": "dft", "energy_above_hull_meV_per_atom": 0, "magnetic_order": "none"}, "notes_on_the_results": {"notes": ["The bands are r²SCAN's, corrected by a fit to HSE06's own levels at 35 k-points. Near the edges the fit misses a point that is left out of it by about 4 meV, on average.", "The bands have a gap of 1.13 eV, against a gap of 0.89 eV in r²SCAN with spin–orbit coupling.", "Within 0.3 eV of their top, the valence bands have maxima at Γ (one valley), at the zone-boundary point k = (0, 0.5, 0) (one valley, 0.01 eV lower), at the zone-boundary point k = (0.5, 0.5, 0.5) (one valley, shared by 2 bands, 0.18 eV lower) and at a point near k = (0.22, 0, 0) (2 valleys, 0.24 eV lower). Here k is in the reciprocal axes of the conventional cell. Valleys with a barrier of under 15 meV between them count as one. Where two bands cross, the interpolation can make the crossing look like a valley.", "The sums count the calculated bands' states within 1.2 eV of the band edges, with BoltzTraP2's limit on the Fermi function's argument (fd._FD_XMAX) set to 60. For the second set, our script finds the mean squared velocity at each energy in bins of 0.005 meV, on up to eight randomly shifted k-meshes.", "BoltzTraP2 interpolated the bands from 965 k-points that symmetry leaves distinct, and misses further points near the edges by about 1 meV. The crystal's lattice planes lie up to 11.9 Å apart, so each k-point near a band edge was put on a line of 16 across the zone, at right angles to those planes. As a check, the sums were repeated with lines of half as many, and with a Fourier series that is smoother from one line to the next, each time with other random shifts. That changes the given tables of Seebeck coefficients and conductivities by 4% or less, with a coefficient's size taken as at least 86 μV/K and at most 500. The values along an axis are null wherever it conducts under 2% as well as the best, since the fit's errors of a few meV can exceed the bands' own dispersion along it.", "The undoped crystal's own electrons and holes change the coefficient by 10 μV/K or more up to 10¹⁸ per cm³ at 900 K, and the second set's often at heavier doping and lower temperature too. Those values hang on the gap, and on giving electrons and holes the same relaxation time.", "The undoped values hang on the gap, and the coefficient above all on the assumption that electrons and holes have the same relaxation time. At 600 and 900 K the two sets disagree even in its sign, so the bands alone don't settle it. At 600 K they hold only for a perfect crystal, since a real one's defects can outnumber so few carriers. At 300 K so few carriers cross the gap that they aren't given.", "The values without an axis are for grains of all orientations side by side. It can conduct under 5% as well along b as it does at best, so the coefficient there is of little use, and a few carriers of the other sign can set it.", "The highest power factor is sought among the dopings of 10¹⁷ to 10²¹ per cm³ that give the coefficient the carriers' own sign, and leave the Fermi level within 0.5 eV of the gap. At 600 and 900 K it is still rising at one of those limits."]}, "run_times": {"this_property": ["r²SCAN+SOC single point with band energies, 11 runs (16 atoms, 24 k-points): from 22 s (bands at 13 k-points) to 1.9 min (bands at 58 k-points) on 16 vCPUs (Intel Xeon), summing to 12 min.", "Gaussian-process model of a hybrid's correction to the bands, 3 runs: 1 to 3 s each on 4 vCPUs (AMD EPYC), summing to 6 s.", "HSE06+SOC single point with band energies, 4 runs (16 atoms, 8 k-points, light settings): from 78 s to 2.4 min (both of those: bands at 6 k-points) on 32 vCPUs (Intel Xeon), summing to 7.7 min.", "r²SCAN+SOC single point with band energies, 8 runs (16 atoms, 24 k-points): from 80 s to 4.2 min (both of those: bands at 74 k-points) on 16 vCPUs (Intel Xeon), summing to 21 min.", "BoltzTraP2, band interpolation and Boltzmann transport, 3 runs (16 atoms, 14 bands): from 18 s (559 irreducible k-points) to 21 s (965 irreducible k-points) on 4 vCPUs (AMD EPYC), summing to 60 s.", "BoltzTraP2, band interpolation and search for valleys (16 atoms, 14 bands, 381 irreducible k-points): 8 s on 4 vCPUs (AMD EPYC).", "Together these used 13 vCPU-hours."]}}